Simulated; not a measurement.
{"material": "amorphous Sb₂₅As₂₃Ge₁₂Se₄₀", "family": "selector and phase-change alloys", "design": {"base": "Se", "second": "Ge", "second_percent": 12, "third": "Sb", "third_percent": 25, "fourth": "As", "fourth_percent": 23}, "nominal_atomic_percent": {"As": 23.0, "Ge": 12.0, "Sb": 25.0, "Se": 40.0}, "method": "One cell of this glass, which learned potentials quenched from the melt and DFT then relaxed. One cell's values scatter about the glass's. The melts were cooled under a load, which was chosen to bring six trial glasses near their measured densities. So fast a quench leaves more disorder than a real glass has, and the composition may really crystallise or unmix. VASP then calculated the cells in r²SCAN+rVV10 at one k-point, without spin. A cell counts as relaxed if no force is over 0.15 eV/Å. A learned potential proposes how the ions follow a strain or a field, and directions in which it slides are pinned. That can leave one cell's modulus a fifth too high. The moduli are Voigt's averages, an upper bound. Neighbours are counted within 0.4 Å of the sum of their covalent radii but not across four-membered rings, and their means are over the atoms. The mean bond length averages each kind of bond's median. The formation energy is from the elements' crystals and molecules, whose runs had their own cutoff and k-meshes, with no correction. The electrons' responses are plain r²SCAN's. The spectrum is of independent electrons on a finer mesh, with the empty bands raised by HSE06's shift. Tauc's line is fitted where α is 100,000 to 400,000 per cm. The index is at 1550 nm, from that spectrum alone. The index leaves out the defects' absorption, below the Tauc gap or under 0.25 eV in r²SCAN. A nearly gapless cell's index can be a fifth from the others'.", "check_against_measurements": {"summary": "Against measurements on chalcogenide films and glasses, this method's mean error, and its root-mean-square error in a change, were: density 3% low and 4% (32 cases, and 1 with no value); Young's modulus 14% low and 20% (32 cases); index 7% high and 11% (18 cases); dielectric constant κ 4% high and 24% (8 cases, and 2 with no value); Tauc gap 22% low and 29% (27 cases). Over amorphous materials of all sorts, they were 1% high and 2% for 50 bond lengths, and 1% high and 13% for 53 coordination numbers. Between like materials the Tauc gap did no better than predicting no change. There were too few cases to judge dielectric constant κ. No formation energy or thermal conductivity was compared.", "properties": {"density": {"bar": "met", "least_change_taken_as_resolved": "10%"}, "Young's modulus": {"bar": "missed, with an error in a change of 20%, against a bar of 13% and 44% for predicting no change", "least_change_taken_as_resolved": "22%"}, "refractive index": {"bar": "missed, with an error in a change of 11%, against a bar of 3.5% and 22% for predicting no change", "least_change_taken_as_resolved": "13%"}, "mean bond length": {"bar": "missed, with an error in a change of 2.7% among films, against a bar of 2% and 22% for predicting no change", "least_change_taken_as_resolved": "4%"}, "mean coordination number": {"bar": "missed, with an error in a change of 13% (15% among films), against a bar of 10% and 69% for predicting no change", "least_change_taken_as_resolved": "17%"}}, "failed": {"Tauc gap, between like materials": "an error in a change of 29%, against a bar of 9% and 24% for predicting no change"}}, "atoms_in_the_cell": {"As": 23, "Ge": 12, "Sb": 25, "Se": 40}, "density_g_per_cm3": 5.102, "youngs_modulus_gpa": 26.41, "mean_coordination": 2.76, "mean_bond_length_angstrom": 2.573, "formation_energy_ev_per_atom": -0.063, "bulk_modulus_gpa": 17.741, "shear_modulus_gpa": 10.548, "failures": [], "structure_from_the_learned_potential": {"cubic_cell_side_angstrom": 14.142, "positions_angstrom": {"As": [[14.079, 12.543, 2.261], [8.814, 2.004, 5.303], [11.589, 5.446, 9.553], [10.569, 11.949, 14.017], [11.708, 4.137, 7.386], [3.519, 13.084, 6.62], [9.447, 14.034, 6.454], [1.408, 12.132, 5.661], [1.41, 11.516, 12.561], [11.709, 10.504, 12.364], [13.725, 4.003, 4.44], [13.525, 6.73, 1.551], [14.033, 5.964, 12.628], [0.91, 8.196, 12.269], [12.964, 2.666, 10.98], [13.892, 8.149, 10.114], [9.013, 4.364, 0.719], [10.796, 5.136, 13.31], [6.803, 12.917, 13.388], [4.777, 11.543, 11.077], [2.167, 12.471, 3.366], [13.694, 10.043, 1.825], [5.347, 11.968, 2.887]], "Ge": [[13.849, 9.981, 13.462], [2.056, 5.116, 13.42], [2.371, 9.911, 5.513], [1.11, 13.131, 0.169], [4.033, 4.55, 10.207], [13.827, 9.598, 8.123], [2.85, 12.912, 9.011], [7.649, 6.963, 5.753], [8.939, 6.44, 2.015], [4.719, 12.436, 0.508], [3.479, 4.827, 1.974], [11.292, 7.487, 2.376]], "Sb": [[12.94, 12.088, 7.375], [0.007, 4.92, 10.13], [12.207, 12.804, 11.051], [7.476, 11.897, 10.267], [9.483, 4.486, 10.819], [13.943, 1.593, 3.182], [9.943, 1.946, 13.339], [10.905, 13.253, 4.332], [0.502, 6.527, 4.083], [3.693, 10.35, 13.345], [11.116, 4.297, 3.967], [12.476, 4.3, 1.321], [11.949, 1.777, 8.645], [1.091, 1.327, 11.285], [8.154, 10.684, 14.078], [2.709, 0.99, 3.436], [9.184, 1.952, 9.442], [6.956, 13.146, 5.917], [5.89, 7.157, 8.986], [6.622, 4.981, 13.841], [5.195, 2.461, 6.975], [9.434, 9.56, 7.154], [7.273, 0.484, 1.272], [11.236, 8.093, 10.181], [4.705, 8.183, 3.81]], "Se": [[12.055, 8.17, 7.459], [8.095, 9.767, 11.548], [7.124, 7.378, 0.823], [6.398, 4.797, 10.0], [10.828, 7.474, 13.038], [3.574, 3.635, 12.348], [13.764, 0.558, 13.366], [1.567, 8.447, 7.148], [6.054, 0.292, 8.075], [7.441, 2.123, 12.848], [7.976, 5.384, 4.031], [10.896, 11.761, 9.021], [5.556, 3.733, 1.775], [14.065, 4.174, 6.855], [11.729, 10.978, 5.343], [7.735, 12.436, 2.813], [2.207, 8.919, 3.308], [7.043, 10.799, 7.971], [3.335, 6.748, 9.78], [1.642, 3.578, 1.075], [2.936, 5.236, 4.208], [3.196, 0.203, 0.41], [11.485, 6.795, 4.682], [3.148, 2.905, 8.808], [12.827, 0.608, 5.326], [9.836, 0.737, 1.509], [5.673, 9.766, 2.017], [6.54, 1.401, 4.569], [9.91, 13.49, 12.162], [8.324, 3.306, 7.285], [3.317, 10.583, 9.405], [0.647, 13.732, 9.293], [8.147, 9.098, 4.853], [3.322, 6.741, 0.522], [5.472, 6.329, 6.54], [4.726, 9.941, 5.731], [11.289, 9.917, 2.067], [4.067, 13.809, 10.875], [2.766, 1.186, 6.175], [8.835, 7.005, 7.824]]}}, "structure_relaxed_by_dft": {"cubic_cell_side_angstrom": 14.2, "positions_angstrom": {"As": [[14.122, 12.539, 2.251], [8.912, 1.986, 5.147], [11.687, 5.38, 9.684], [10.551, 12.194, 13.822], [11.889, 4.14, 7.475], [3.488, 13.144, 6.665], [9.479, 14.083, 6.377], [1.337, 12.278, 5.627], [1.32, 11.653, 12.533], [11.636, 10.558, 12.211], [13.905, 3.994, 4.532], [13.638, 6.794, 1.663], [0.011, 5.998, 12.759], [0.927, 8.27, 12.358], [13.021, 2.744, 11.119], [13.993, 8.034, 10.225], [9.154, 4.403, 0.89], [10.989, 5.097, 13.564], [6.711, 13.015, 13.355], [4.775, 11.439, 11.16], [2.23, 12.45, 3.252], [13.708, 10.103, 1.69], [5.202, 12.077, 2.847]], "Ge": [[13.779, 10.125, 13.363], [2.197, 5.153, 13.463], [2.285, 10.001, 5.564], [0.983, 13.21, 0.128], [4.121, 4.527, 10.209], [13.985, 9.571, 8.332], [2.847, 13.031, 9.084], [7.607, 6.905, 5.796], [9.045, 6.513, 2.136], [4.618, 12.549, 0.45], [3.585, 4.888, 1.975], [11.396, 7.561, 2.522]], "Sb": [[13.374, 12.08, 7.707], [0.102, 4.97, 10.24], [12.037, 12.625, 10.465], [7.75, 11.83, 10.214], [9.606, 4.213, 10.831], [13.975, 1.606, 3.184], [9.987, 1.957, 13.223], [11.094, 13.183, 4.391], [0.623, 6.576, 4.166], [3.512, 10.446, 13.399], [11.255, 4.361, 4.226], [12.556, 4.38, 1.54], [12.085, 1.787, 8.748], [1.069, 1.358, 11.513], [8.175, 10.837, 14.098], [2.714, 0.925, 3.369], [9.235, 1.846, 9.284], [6.956, 13.314, 5.749], [6.025, 7.135, 9.104], [6.82, 5.017, 13.937], [5.096, 2.468, 6.996], [9.235, 9.62, 7.042], [7.266, 0.546, 1.164], [11.311, 8.06, 10.324], [4.839, 8.331, 3.896]], "Se": [[12.05, 8.333, 7.687], [8.064, 9.73, 11.71], [7.234, 7.441, 0.981], [6.478, 4.668, 9.912], [11.084, 7.435, 13.299], [3.684, 3.652, 12.377], [13.602, 0.475, 13.35], [1.533, 8.432, 7.144], [6.089, 0.348, 8.034], [7.457, 2.229, 12.919], [8.16, 5.324, 4.13], [10.097, 11.81, 8.97], [5.661, 3.787, 1.8], [0.073, 4.012, 6.945], [11.98, 11.084, 5.648], [7.622, 12.535, 2.802], [2.208, 8.939, 3.391], [6.95, 10.554, 8.06], [3.445, 6.754, 9.862], [1.777, 3.599, 1.062], [3.034, 5.281, 4.216], [3.055, 0.259, 0.356], [11.589, 6.882, 4.848], [3.166, 2.835, 8.879], [12.808, 0.736, 5.345], [9.821, 0.634, 1.397], [5.549, 9.885, 1.957], [6.564, 1.428, 4.503], [9.741, 13.68, 12.075], [8.616, 3.314, 7.134], [3.13, 10.683, 9.492], [0.743, 14.108, 9.326], [7.85, 9.01, 4.73], [3.432, 6.799, 0.535], [5.431, 6.426, 6.641], [4.648, 10.11, 5.756], [11.335, 9.981, 2.153], [4.188, 13.773, 10.917], [2.736, 1.184, 6.139], [8.896, 7.022, 7.795]]}}, "run_times": ["melt and quench on a learned NEP in LAMMPS, and an anneal on PET-MAD-S 1.6, 6 runs (100 atoms): 950 to 1,051 s each on 4 vCPUs (AMD EPYC).", "r²SCAN+rVV10 relaxation in VASP, 6 runs (100 atoms): 681 to 2,418 s each on 16 vCPUs (AMD EPYC, Intel Xeon).", "r²SCAN response to a field in VASP, 3 runs (100 atoms): 1,236 to 1,782 s each on 16 vCPUs (AMD EPYC, Intel Xeon).", "r²SCAN+rVV10 force constants in VASP, 3 runs (100 atoms): 390 to 552 s each on 16 vCPUs (AMD EPYC).", "r²SCAN+rVV10 elastic constants in VASP, 6 runs (100 atoms): 653 to 1,448 s each on 16 vCPUs (AMD EPYC, Intel Xeon).", "HSE06 levels in VASP, 4 runs (100 atoms): 149 to 213 s each on 16 vCPUs (AMD EPYC, Intel Xeon).", "r²SCAN optical spectrum in VASP, 4 runs (100 atoms): 366 to 617 s each on 16 vCPUs (AMD EPYC, Intel Xeon).", "r²SCAN response to a field in VASP, with no result: 4,036 s on 16 vCPUs (AMD EPYC)."]}